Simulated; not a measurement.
{"formula": "Pd8Ga", "space_group": "I4/mmm", "property": "electric field gradients and quadrupole couplings", "method": {"name": "r²SCAN", "program": "our DFT code", "known_error": "In our tests on 74 crystals, 83 quadrupole couplings of various elements lay typically 10% from the measured ones, and within 25% four times in five, though small ones can be far off."}, "notes": ["The gradients are for atoms at rest. Vzz is the tensor's principal value of largest size. A coupling is the size of eQVzz/h, for the isotope's tabulated quadrupole moment Q (Stone, IAEA, INDC(NDS)-0833, 2021). A site's number counts its element's sites in the structure's order."], "caution": "Some of these results are doubtful; see the notes after them.", "structure": {"cell": {"a": 8.274, "c": 3.884}, "sites": [["Pd", "8h", 0.3362, 0.3362, 0], ["Pd", "8i", 0.3307, 0, 0], ["Ga", "2a", 0, 0, 0]], "relaxed_in": "r²SCAN", "starting_structure": "a calculated one from the Open Quantum Materials Database"}, "values": {"sites": {"Pd1": {"Vzz_1e21_V_per_m2": 1.42, "asymmetry": 0.7, "isotope": "105Pd", "quadrupole_coupling_size_MHz": 22.6, "highest_NQR_line_MHz": 6.29}, "Pd2": {"Vzz_1e21_V_per_m2": null}, "Ga": {"Vzz_1e21_V_per_m2": 0.11, "asymmetry": 0.0, "Vzz_axis": "along c", "isotope": "69Ga", "quadrupole_coupling_size_MHz": 0.44, "highest_NQR_line_MHz": 0.22}}}, "ground_state": {"method": "r²SCAN", "program": "our DFT code", "energy_above_hull_meV_per_atom": 12, "magnetic_order": "none"}, "notes_on_the_results": {"notes": ["In 10²¹ V/m², Vzz comes out as −0.2 (asymmetry 0.08) at Pd2. That isn't given as a value, since it changes much with the k-points.", "At Ga, a coarser mesh of k-points changes the gradient by 32%.", "By Löwdin's projections, Ga's p orbital along the axis of Vzz holds 0.69 electrons, and the two across it 0.72 each on average. These counts move charge from anions to cations, so they compare only between sites with like neighbours, and to about 0.03 electron. In our tests an imbalance of under 0.2 electron followed the gradient poorly.", "The gradient at Pd1 is what is left of large parts that cancel. In our repeats of gradients over 0.3 × 10²¹ V/m² that passed our other checks, our DFT code's and VASP's sizes differed by over a quarter at 3 of 36 sites of Pd and 12 of 55 of Pt.", "At Pd1, a coarser mesh of k-points may change the gradient by up to a quarter, or by 0.04 × 10²¹ V/m² where it is small."]}, "run_times": {"this_property": ["Our DFT code, r²SCAN single point with electric field gradients (9 atoms, 3,000 k-points): 16 s on 16 vCPUs (AMD EPYC).", "Our DFT code, r²SCAN single point with electric field gradients (9 atoms, 1,440 k-points): 37 s on 4 vCPUs (AMD EPYC).", "Our DFT code, r²SCAN single point (9 atoms, 648 k-points): 30 s on 4 vCPUs (AMD EPYC).", "Together these used 8.7 vCPU-minutes."]}}